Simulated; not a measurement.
{"material": "amorphous SiO₂/largely crystalline HfO₂ with an oxide layer of 50% Nb and 50% Sc", "family": "dipole layers between amorphous silica and largely crystalline hafnia", "design": {"dopant": "Sc", "codopant": "Nb", "share": 50}, "added_cations_1e14_per_cm2": {"Nb": 3.63, "Sc": 3.63}, "method": "Learned potentials made this structure. NEP89 quenched the two films, and PET-MAD relaxed them, and then, with every mass set to 25 u, melted the middle of the stack at 5000 K, held it at 3200 K for 4.5 ps, cooled it to 1400 K in 9 ps and then to 100 K, and relaxed it. r²SCAN at 500 eV (PAW, Γ point, dipole correction) then relaxed it for up to 12 steps, towards 0.12 eV/Å. Atoms tagged 0 stayed where the potentials put them, and those tagged 2 moved as one body. The undoped stacks' and crystalline oxides' values were calculated beforehand in the DFT code, with the same PAW files. A threshold shift is the vacuum step of a blank, which is the same stack with a layer of HfO₂, less this stack's.", "check_against_measurements": "This method missed its check: for six elements, differences between mean shifts were 0.32 V off, where 0.25 was allowed and predicting no change gives 0.44. That supports a large change's direction, and not its size. The other quantities are unchecked. No measured shift was compared for Nb. Measured with Sc alone, in other stacks: −0.05 V for a whole film of its oxide, with fixed charge taken out (Adachi et al., ECS Transactions 11(4), 157, 2007).", "limits": "There is no silicon channel, gate metal or fixed charge, and the layer was put at the interface by hand. The potentials have no explicit long-range electrostatics. PET-MAD's energies favour large dipoles more than r²SCAN's do, so it probably exaggerates differences between layers. The slab's free faces can set its gap. The melt's height is fixed by an assumed volume for each oxide, which the added thickness mostly repeats.", "note": "This is one small glass. Its step scatters from glass to glass by 0.6 to 1.2 V, depending on the layer, so only the mean of many is a prediction. A state's shares are as the DFT code divides it among the atoms, and another division would give other shares.", "zero_of_the_shifts": "The blank only adds HfO₂ to HfO₂, which should shift nothing, yet its vacuum step lies 0.26 ± 0.05 V from that of the stack with no layer, for an unknown cause. So the zero of these shifts is unsure by about that much, and those from the blank were mostly more negative than the measured ones. This layer's mean shift is negative from the blank and positive from the stack with no layer, so the calculation doesn't show which way it moves a threshold.", "threshold_shift_of_all_cells_V": {"mean": -0.1, "standard_error": 0.065, "cells": 128, "mean_from_the_stack_with_no_layer": 0.164}, "r2SCAN": {"vacuum_step_hafnia_less_silica_eV": -2.459, "slab_gap_eV": 2.799, "highest_filled_state_shares": {"O": 0.96, "Si": 0.04, "Hf": 0.0, "Sc": 0.01, "Nb": 0.0}, "lowest_empty_state_shares": {"O": 0.32, "Si": 0.0, "Hf": 0.05, "Sc": 0.04, "Nb": 0.59}, "threshold_shift_V": 1.063, "largest_force_left_eV_per_angstrom": 0.05, "dopants": {"Nb": {"effective_coordination_number": 4.25, "oxygen_bond_angstrom": 1.897, "share_of_its_oxygens_on_Si": 0.39, "share_of_its_oxygens_on_Hf": 0.39}, "Sc": {"effective_coordination_number": 4.75, "oxygen_bond_angstrom": 2.063, "share_of_its_oxygens_on_Si": 0.58, "share_of_its_oxygens_on_Hf": 0.37}}, "Si_O_Si_bridges": 39, "oxygens_on_one_Si": 18, "O_O_bonds": 0}, "structure_from_the_learned_potentials": {"cell_angstrom": [10.5, 10.5, 29.0], "elements": "O O Si O Si O O O O O Si Si O O O O O O O Si O O Si O O O O O Si O O O O Si O Si O Si O O Si O O O Si O O O Si O Si Si Si Si Si O O O O O O O O O Si Si Si Si O Si O Si O O O Hf O O O O O O O Hf Hf O O O O O Hf Hf O O O O O O Hf Hf O O Hf O Hf O O Hf Hf O Hf Hf O O Hf O Hf O O Hf O O O O O O Hf O Hf O O Hf O O O Hf O Hf Hf O O Hf Hf O O O O O O O Sc O Nb Nb O O O Nb Sc Sc O O O O Sc Nb O O", "tags": "111011001000011111000100110010101011101010011011010000000011000001111111212212121112222111212211112111111221122112221222212122221122111211222112111111111111111111111111", "positions_angstrom": [[0.972, 1.24, 14.151], [10.272, 3.986, 9.165], [1.344, 0.684, 9.121], [2.556, 7.418, 8.526], [2.186, 2.268, 11.524], [9.377, 10.361, 18.258], [2.048, 0.667, 7.699], [3.734, 3.728, 5.766], [1.382, 9.632, 9.642], [0.396, 8.59, 7.482], [4.088, 7.032, 8.176], [5.14, 9.681, 6.647], [4.251, 5.845, 7.088], [2.28, 1.64, 10.018], [4.637, 8.137, 11.768], [0.226, 5.13, 16.574], [0.344, 7.214, 9.802], [8.876, 0.778, 14.126], [7.866, 5.01, 7.377], [4.957, 4.532, 6.45], [5.914, 10.472, 7.848], [10.327, 1.226, 8.93], [1.022, 4.642, 8.34], [4.654, 8.32, 7.386], [8.105, 0.086, 9.292], [6.262, 8.998, 9.972], [7.579, 8.41, 7.677], [7.849, 2.363, 8.116], [10.124, 3.537, 10.737], [9.134, 9.117, 5.605], [0.561, 2.532, 11.599], [1.551, 3.405, 7.428], [7.023, 4.564, 9.637], [1.189, 8.236, 8.83], [1.33, 6.779, 14.801], [10.085, 1.641, 14.88], [3.779, 6.4, 13.546], [7.139, 3.821, 8.196], [2.173, 6.813, 11.59], [9.204, 5.132, 5.234], [1.109, 6.057, 10.674], [6.347, 9.361, 5.572], [3.873, 10.435, 5.974], [1.932, 5.158, 9.561], [7.2, 6.325, 15.053], [7.524, 7.031, 5.49], [5.297, 4.781, 11.494], [8.791, 2.56, 10.568], [2.306, 0.413, 6.116], [2.843, 1.075, 12.452], [7.704, 5.474, 5.828], [7.001, 9.549, 8.672], [0.225, 5.644, 5.621], [2.143, 3.384, 5.886], [7.676, 8.526, 6.052], [5.615, 3.677, 7.667], [6.231, 4.824, 5.422], [2.024, 1.841, 5.382], [4.984, 6.466, 9.408], [9.659, 3.213, 14.982], [0.423, 7.21, 5.165], [0.58, 5.734, 7.215], [1.295, 9.807, 5.45], [1.266, 4.502, 5.057], [0.193, 8.676, 5.89], [3.333, 7.504, 12.516], [6.032, 5.615, 10.385], [8.766, 1.566, 9.236], [6.888, 6.8, 11.148], [1.868, 7.926, 15.762], [3.418, 7.911, 16.385], [6.209, 8.249, 11.391], [9.049, 6.757, 22.109], [0.466, 8.12, 19.762], [7.3, 9.51, 23.882], [5.552, 8.221, 23.502], [3.926, 0.108, 20.264], [2.054, 4.237, 21.919], [7.184, 7.948, 19.996], [3.803, 1.827, 23.941], [3.524, 2.858, 19.885], [7.274, 5.024, 20.216], [5.704, 7.833, 17.853], [9.056, 2.978, 23.507], [0.301, 0.393, 22.408], [5.557, 4.229, 21.922], [0.305, 1.827, 23.936], [9.053, 2.748, 18.301], [0.265, 0.149, 20.301], [0.356, 2.811, 20.172], [9.05, 8.222, 23.501], [8.978, 9.21, 19.806], [3.797, 9.511, 23.876], [7.301, 7.069, 23.929], [5.54, 5.303, 18.335], [1.352, 9.416, 15.308], [4.737, 3.019, 14.342], [6.903, 3.16, 16.336], [7.301, 5.638, 22.402], [5.618, 9.337, 19.712], [5.109, 10.286, 17.892], [3.767, 5.402, 20.205], [5.365, 3.992, 19.872], [3.811, 2.814, 16.902], [2.057, 9.452, 19.823], [3.798, 7.071, 23.928], [3.801, 4.266, 23.874], [1.982, 4.108, 19.812], [0.189, 1.449, 18.55], [0.297, 9.512, 23.873], [3.8, 5.64, 22.402], [7.283, 6.516, 18.539], [9.004, 5.308, 18.424], [7.305, 1.825, 23.943], [3.802, 0.393, 22.414], [0.303, 4.268, 23.87], [3.957, 6.58, 18.164], [5.555, 9.48, 21.924], [2.052, 6.76, 22.104], [5.556, 2.975, 23.509], [2.054, 1.507, 22.12], [5.778, 2.345, 18.957], [5.551, 6.753, 22.112], [8.951, 7.82, 18.159], [2.049, 9.483, 21.918], [9.054, 4.232, 21.919], [2.054, 2.979, 23.505], [5.554, 1.504, 22.127], [5.184, 9.11, 16.181], [2.61, 8.852, 13.119], [9.052, 1.508, 22.123], [7.303, 0.39, 22.415], [0.254, 5.388, 20.218], [1.478, 3.084, 17.971], [7.271, 10.454, 20.226], [2.05, 8.223, 23.498], [3.896, 10.381, 15.135], [4.035, 1.476, 18.44], [0.3, 5.642, 22.397], [7.306, 4.266, 23.877], [9.045, 9.483, 21.922], [9.193, 3.971, 19.887], [0.128, 6.588, 18.4], [0.302, 7.072, 23.924], [2.06, 0.395, 18.387], [7.058, 9.104, 12.52], [6.535, 10.4, 15.374], [8.634, 5.965, 14.364], [7.524, 5.895, 16.602], [5.997, 5.274, 14.671], [4.199, 4.543, 12.995], [2.87, 3.634, 11.889], [2.472, 0.015, 13.966], [2.126, 4.255, 16.538], [6.535, 7.856, 15.036], [10.336, 1.067, 16.401], [0.964, 7.946, 17.152], [7.758, 9.724, 14.208], [0.045, 5.283, 14.488], [10.111, 9.471, 16.595], [9.013, 8.785, 15.145], [0.012, 5.05, 11.461], [3.602, 8.143, 19.433], [2.07, 5.644, 18.303], [8.704, 3.99, 16.664], [5.286, 3.827, 15.822], [1.791, 3.984, 14.812], [3.773, 5.268, 16.432]]}, "structure_after_r2SCAN": {"cell_angstrom": [10.5, 10.5, 29.0], "elements": "O O Si O Si O O O O O Si Si O O O O O O O Si O O Si O O O O O Si O O O O Si O Si O Si O O Si O O O Si O O O Si O Si Si Si Si Si O O O O O O O O O Si Si Si Si O Si O Si O O O Hf O O O O O O O Hf Hf O O O O O Hf Hf O O O O O O Hf Hf O O Hf O Hf O O Hf Hf O Hf Hf O O Hf O Hf O O Hf O O O O O O Hf O Hf O O Hf O O O Hf O Hf Hf O O Hf Hf O O O O O O O Sc O Nb Nb O O O Nb Sc Sc O O O O Sc Nb O O", "tags": "111011001000011111000100110010101011101010011011010000000011000001111111212212121112222111212211112111111221122112221222212122221122111211222112111111111111111111111111", "positions_angstrom": [[0.387, 0.819, 14.164], [10.251, 3.958, 9.126], [1.341, 0.673, 9.131], [2.556, 7.418, 8.526], [2.043, 2.211, 11.638], [8.842, 9.825, 18.284], [2.048, 0.667, 7.699], [3.734, 3.728, 5.766], [1.371, 9.621, 9.65], [0.396, 8.59, 7.482], [4.088, 7.032, 8.176], [5.14, 9.681, 6.647], [4.251, 5.845, 7.088], [2.225, 1.577, 10.138], [4.399, 8.115, 11.625], [-0.374, 4.725, 16.665], [0.305, 7.222, 9.782], [8.318, 0.411, 14.31], [7.866, 5.01, 7.377], [4.957, 4.532, 6.45], [5.914, 10.472, 7.848], [10.325, 1.226, 8.938], [1.022, 4.642, 8.34], [4.654, 8.32, 7.386], [8.108, 0.07, 9.292], [6.251, 8.981, 9.976], [7.579, 8.41, 7.677], [7.849, 2.363, 8.116], [10.042, 3.53, 10.694], [9.134, 9.117, 5.605], [0.439, 2.556, 11.632], [1.551, 3.405, 7.428], [6.985, 4.547, 9.654], [1.189, 8.236, 8.83], [0.894, 6.289, 14.847], [9.563, 1.274, 14.966], [3.664, 6.475, 13.58], [7.139, 3.821, 8.196], [2.046, 6.667, 11.63], [9.204, 5.132, 5.234], [0.979, 6.024, 10.659], [6.347, 9.361, 5.572], [3.873, 10.435, 5.974], [1.881, 5.141, 9.594], [6.664, 5.931, 15.17], [7.524, 7.031, 5.49], [5.17, 4.731, 11.494], [8.725, 2.549, 10.544], [2.306, 0.413, 6.116], [2.484, 1.005, 12.683], [7.704, 5.474, 5.828], [7.001, 9.549, 8.672], [0.225, 5.644, 5.621], [2.143, 3.384, 5.886], [7.676, 8.526, 6.052], [5.615, 3.677, 7.667], [6.231, 4.824, 5.422], [2.024, 1.841, 5.382], [4.953, 6.442, 9.412], [9.095, 2.828, 15.067], [0.423, 7.21, 5.165], [0.58, 5.734, 7.215], [1.295, 9.807, 5.45], [1.266, 4.502, 5.057], [0.193, 8.676, 5.89], [3.161, 7.476, 12.466], [5.95, 5.556, 10.396], [8.754, 1.549, 9.224], [6.735, 6.755, 11.206], [1.35, 7.47, 15.81], [2.87, 7.455, 16.49], [6.002, 8.19, 11.348], [8.38, 6.16, 22.214], [-0.125, 7.607, 19.817], [6.631, 8.912, 23.988], [4.883, 7.623, 23.608], [3.268, -0.422, 20.372], [1.385, 3.64, 22.024], [6.511, 7.421, 20.13], [3.134, 1.23, 24.047], [2.864, 2.326, 19.955], [6.625, 4.478, 20.321], [5.109, 7.361, 17.956], [8.387, 2.381, 23.612], [-0.368, -0.204, 22.514], [4.888, 3.631, 22.028], [-0.364, 1.23, 24.041], [8.431, 2.244, 18.372], [-0.404, -0.386, 20.405], [-0.284, 2.29, 20.27], [8.381, 7.624, 23.606], [8.359, 8.718, 19.866], [3.128, 8.914, 23.982], [6.632, 6.472, 24.035], [4.875, 4.818, 18.447], [0.936, 8.967, 15.312], [4.187, 2.737, 14.348], [6.298, 2.736, 16.406], [6.632, 5.04, 22.508], [4.975, 8.812, 19.807], [4.479, 9.8, 18.014], [3.099, 4.838, 20.364], [4.699, 3.481, 19.965], [3.201, 2.349, 16.961], [1.423, 8.946, 19.916], [3.13, 6.474, 24.034], [3.132, 3.669, 23.98], [1.347, 3.616, 19.912], [-0.435, 0.969, 18.649], [-0.372, 8.915, 23.979], [3.131, 5.043, 22.508], [6.649, 6.007, 18.675], [8.374, 4.78, 18.513], [6.636, 1.228, 24.049], [3.133, -0.204, 22.52], [-0.366, 3.67, 23.976], [3.346, 6.14, 18.182], [4.886, 8.882, 22.03], [1.383, 6.162, 22.21], [4.887, 2.378, 23.615], [1.385, 0.91, 22.226], [5.123, 1.846, 19.035], [4.882, 6.156, 22.218], [8.307, 7.274, 18.359], [1.38, 8.886, 22.024], [8.385, 3.635, 22.025], [1.385, 2.382, 23.61], [4.886, 0.907, 22.233], [4.646, 8.698, 16.274], [2.293, 8.768, 13.002], [8.383, 0.91, 22.228], [6.634, -0.207, 22.521], [-0.394, 4.865, 20.301], [0.859, 2.626, 18.07], [6.637, 9.932, 20.312], [1.381, 7.626, 23.604], [3.391, 10.009, 15.274], [3.392, 0.985, 18.501], [-0.368, 5.045, 22.502], [6.637, 3.668, 23.983], [8.376, 8.885, 22.028], [8.549, 3.446, 19.971], [-0.5, 6.1, 18.452], [-0.367, 6.474, 24.03], [1.413, -0.109, 18.47], [6.683, 8.963, 12.634], [6.037, 9.988, 15.609], [8.096, 5.561, 14.492], [6.915, 5.459, 16.716], [5.457, 4.896, 14.759], [4.101, 4.557, 13.042], [2.769, 3.547, 12.03], [2.028, -0.222, 14.031], [1.514, 3.804, 16.641], [6.056, 7.474, 15.147], [9.867, 0.714, 16.486], [0.366, 7.463, 17.161], [7.255, 9.345, 14.398], [-0.509, 4.878, 14.586], [9.725, 9.13, 16.582], [8.561, 8.372, 15.24], [-0.16, 5.043, 11.396], [2.953, 7.637, 19.504], [1.481, 5.171, 18.394], [8.082, 3.542, 16.743], [4.666, 3.386, 15.897], [1.161, 3.488, 14.942], [3.167, 4.813, 16.467]]}, "run_times": ["melt and quench of 2 cells with the learned potential PET-MAD, 64 runs (168 atoms): 2,104 to 5,550 s each on 4 vCPUs (AMD EPYC, Intel Xeon).", "r²SCAN relaxation, 128 runs (168 atoms): 101 to 1,248 s each on 16 vCPUs (AMD EPYC, Intel Xeon).", "HSE06 single point, 4 runs (168 atoms): 422 to 907 s each on 16 vCPUs (AMD EPYC, Intel Xeon)."]}